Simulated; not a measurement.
{"formula": "LaAuGe", "space_group": "P6_3mc", "property": "optical response and colour of a metal", "method": {"name": "r²SCAN", "program": "dft", "known_error": "In our tests on 21 metals, its reflectance near 633 nm missed the measured one by 4 percentage points in the median, but by 19 to 28 in copper, TiN and AuAl₂, and in an earlier test by 38 in VN."}, "notes": ["The spectrum is that of independent particles, without local fields or spin–orbit coupling. The free electrons' damping isn't calculated, but taken as 0.1 eV. The transitions between bands are smeared by 0.1 eV, and their lifetimes, which would smooth peaks and dips, are left out.", "A reflectance is a flat surface's at normal incidence, and the colour is that of its mirror reflection in daylight. They and ε are means over polarisations. The film is free-standing and has that mean ε, and the sunlight is AM1.5G. The sphere is far smaller than the wavelength, and a value for a range is a mean over photon energy.", "r²SCAN puts the filled d bands of Au too high, so any transitions from them begin too low, in a true metal by some tenths of an eV. r²SCAN misplaces the f levels of La, so the transitions from or to them are unreliable.", "The lowest plasmon is taken as the first energy at which ε₁ rises through zero with an ε₂ under 2, or under 5 if that zero is sharp. The strongest peak of energy loss can lie far higher. Over 8 eV ε₁ often grazes zero, so the plasmon can be many eV wide, and another zero could have counted. Its energy hasn't been tested against measurement."], "values": {"unscreened_plasma_energy_of_free_electrons_eV": 1.54, "least_unscreened_plasma_energy_over_polarisations_eV": 0.95, "polarisation_of_plasmon_and_onset": "across c", "lowest_plasmon_eV": 12.88, "interband_onset_eV": null, "reflectance_percent": {"450 nm": 46, "550 nm": 44, "633 nm": 51, "650 nm": 54}, "permittivity_at_633_nm": {"ε1": -0.6, "ε2": 16}, "interband_ε2": {"0.5 eV": 6.0, "0.75 eV": 5.9, "1 eV": 14, "1.25 eV": 54, "1.5 eV": 33, "2 eV": 16, "3 eV": 13, "5 eV": 9.3}, "plasmonic_quality_−ε1/ε2_at_633_nm": 0.04, "colour_CIELAB": {"L*": 73, "a*": 5, "b*": 0, "C*": 5}, "sunlight_absorbed_by_an_opaque_piece_percent": 47, "daylight_through_a_10_nm_film_percent": 30, "width_of_hyperbolic_range_eV": 0.0, "absorption_of_a_small_sphere_in_water_um2_per_um3": {"400 to 700 nm": 16, "700 to 1350 nm": 3.3}, "mean_interband_ε2_from_800_to_2500_nm": 24}, "structure": {"cell": {"a": 4.49, "c": 8.216}, "sites": [["La", "2a", 0, 0, 0], ["Au", "2b", "1/3", "2/3", 0.2389], ["Ge", "2b", "1/3", "2/3", 0.7719]], "relaxed_in": "r²SCAN", "starting_structure": "a measured one from the Crystallography Open Database"}, "ground_state": {"method": "r²SCAN", "program": "dft", "energy_above_hull_meV_per_atom": 0, "magnetic_order": "none"}, "notes_on_the_results": {"notes": ["The free electrons' plasma energy is 1.54 eV (1.8 across c and 1.0 along c). The plasmon is given for light polarised across c, where the crystal conducts best. That polarisation's ε₁ first rises through zero at 0.26 eV, but with an ε₂ of 34 that is too damped to count as a plasmon. The lowest zero that is sharp, or has little loss, is the plasmon at 12.88 eV.", "Up to 8 eV, the mean ε₂ of the transitions between bands has local peaks of 55 at 1.2 eV and 11 at 5.2 eV. For light polarised across c, the ε₂ of the transitions between bands is already over 1 at 0.3 eV, the lowest energy that is looked at, so no onset is given. A clear window, in which it stays under 1 just above the plasmon, is looked for only where the plasmon lies under 5 eV.", "At 633 nm, by axis, ε is 0.38 + 19i across c and −2.6 + 11i along c. Depending on the polarisation, it reflects 52% across c and 49% along c, a contrast of 3 points.", "Between 0.5 and 5 eV, a small sphere of it in water absorbs with its most prominent peak at 4.64 eV, where its cross-section for each volume is 59 μm² per μm³ and ε is −1.2 + 7.6i for the polarisation that absorbs most. The sphere's plasmon needs ε₁ near −3.5 and a small ε₂.", "From 1.29 eV to 1.72 eV, ε₁ is negative for one polarisation and positive for another, and that is the widest of several such stretches. But to count as hyperbolic it has to be larger in size than ε₂ in both, and no such range is 0.05 eV wide. Within that stretch it comes nearest at 1.44 eV, where ε is 16 + 34i across c and −18 + 37i along c."]}, "run_times": {"this_property": ["r²SCAN single point with independent-particle optics (6 atoms, 600 k-points, 65 empty bands): 18 min on 4 vCPUs (AMD EPYC)."]}}